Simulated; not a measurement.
{"formula": "C4H6ClNO6S2", "space_group": "P2_12_12_1", "property": "Bader charges", "method": {"name": "r²SCAN+rVV10, with Bader's analysis of the density", "program": "our DFT code", "known_error": "In our tests on over 100 crystals, our DFT code's and VASP's mean charges of an element differed by 0.01 e in the median, and by about 0.3 e at most, in perchlorates, where our DFT code's match a calculation with all the electrons."}, "notes": ["Sites are numbered by element in the order of the structure's list, and are given only where an element's atoms differ by 0.05 e or more.", "A Bader charge is not an oxidation state: in a salt it's usually smaller, and in an alloy it also counts how the atoms share the space.", "Our own script averages the atoms' charges, and gives any maximum of the density on a bond between two like atoms of a non-metal or metalloid to those atoms.", "The remaining notes are on the crystal's structure and ground state.", "In a crystal of molecules, the gap in r²SCAN+rVV10 was typically 35 to 45% narrower than by G₀W₀ in our tests."], "values": {"mean_charges_e": {"C": 0.61, "H": 0.14, "O": -1.29, "N": -1.35, "S": 3.0, "Cl": -0.16}, "charges_of_unlike_sites_e": {"C1": 1.56, "C2": 1.26, "C3": -0.19, "C4": -0.21, "O1": -1.14, "O2": -1.37, "O3": -1.36, "O4": -1.15, "O5": -1.35, "O6": -1.35}, "mean_basin_volumes_Å3": {"C": 8.0, "H": 5.7, "O": 17.8, "N": 11.5, "S": 5.9, "Cl": 29.8}}, "structure": {"cell": {"a": 8.734, "b": 9.251, "c": 11.341}, "sites": [["C", "4a", 0.0048, 0.3007, 0.0661], ["C", "4a", 0.034, 0.6526, 0.4877], ["C", "4a", 0.0658, 0.9067, 0.7479], ["C", "4a", 0.1353, 0.6358, 0.11], ["H", "4a", 0.0179, 0.8883, 0.8355], ["H", "4a", 0.1131, 0.7353, 0.1584], ["H", "4a", 0.1163, 1.0138, 0.7415], ["H", "4a", 0.147, 0.8215, 0.7261], ["H", "4a", 0.1639, 0.5492, 0.1712], ["H", "4a", 0.2221, 0.65, 0.0422], ["O", "4a", 0.0187, 0.3133, 0.171], ["O", "4a", 0.0654, 0.1729, 0.5613], ["O", "4a", 0.1515, 0.2534, 0.8524], ["O", "4a", 0.1367, 0.633, 0.5546], ["O", "4a", 0.1548, 0.0677, 0.3728], ["O", "4a", 0.1884, 0.518, 0.836], ["N", "4a", -0.0038, 0.9162, 0.513], ["S", "4a", 0.0366, 0.0879, 0.4579], ["S", "4a", 0.0881, 0.3969, 0.8499], ["Cl", "4a", 0.0736, 0.0139, 0.076]], "relaxed_in": "r²SCAN+rVV10", "starting_structure": "a measured one from the Crystallography Open Database"}, "ground_state": {"method": "r²SCAN+rVV10", "program": "our DFT code", "energy_above_hull_meV_per_atom": 318, "magnetic_order": "none"}, "run_times": {"this_property": ["Our DFT code, r²SCAN+rVV10 single point with Bader charges (80 atoms, 54 k-points): 2.0 min on 16 vCPUs (Intel Xeon)."]}}